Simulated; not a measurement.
{"formula": "Ba2SnTe2F2", "space_group": "P-4m2", "property": "Mössbauer parameters", "of": {"nucleus": "119Sn"}, "method": {"name": "r²SCAN+rVV10", "program": "dft", "known_error": "In our tests its isomer shifts missed 27 measured ones by 0.12 mm/s on average, and its splittings were typically a quarter off, and too large for tin(II)."}, "notes": ["The parameters are for atoms at rest. Velocities are for the γ ray of 23.87 keV. The splitting has the sign of eQVzz, for the excited level's tabulated quadrupole moment Q of −132 mb (Stone, IAEA, INDC(NDS)-0833, 2021).", "The isomer shift is against CaSnO₃ or SnO₂, from the density at the nucleus by a straight line that is fitted to the measured shifts of 27 sites. How well it ranks similar crystals hasn't been tested.", "Spin–orbit coupling is left out, which can move the gradients at and beside Sn and Te. In our tests it moved some heavy elements' by next to nothing, and Bi's in Bi₂Se₃ by over half.", "The remaining notes are on the crystal's structure and ground state.", "Without spin–orbit coupling, a narrow gap in r²SCAN+rVV10 of a compound of Sb, Te, Hg or Tl can be too wide as well as too narrow.", "With spin–orbit coupling a gap in r²SCAN+rVV10 is usually too narrow, so it needn't be nearer the real one than the gap without."], "values": {"sites": {"Sn": {"isomer_shift_mm_per_s": 3.79, "quadrupole_splitting_mm_per_s": 0.29, "Vzz_1e21_V_per_m2": -3.51, "asymmetry": 0, "Vzz_axis": "along c"}}}, "structure": {"cell": {"a": 4.496, "c": 10.56}, "sites": [["Ba", "2g", 0, 0.5, 0.3661], ["Sn", "1a", 0, 0, 0], ["Te", "2g", 0, 0.5, 0.7986], ["F", "1c", 0.5, 0.5, 0.5], ["F", "1d", 0, 0, 0.5]], "relaxed_in": "r²SCAN+rVV10", "starting_structure": "a calculated one from the Open Quantum Materials Database"}, "ground_state": {"method": "r²SCAN+rVV10", "program": "dft", "energy_above_hull_meV_per_atom": 84, "magnetic_order": "none"}, "notes_on_the_results": {"notes": ["By Löwdin's projections, Sn's valence shell holds 1.92 s and 1.83 p electrons, of which the p orbital along the axis of Vzz holds 0.64 electrons, and the two across it 0.60 each on average. These counts move charge from anions to cations, so they compare only between sites with like neighbours, and to about 0.03 electron. In our tests an imbalance of under 0.2 electron followed the gradient poorly. In a few test crystals an s electron was worth about +3.6 mm/s of shift, and a p electron −0.4."]}, "run_times": {"this_property": ["r²SCAN+rVV10 single point with electric field gradients (7 atoms, 196 k-points): 17 s on 4 vCPUs (AMD EPYC).", "r²SCAN+rVV10 single point (7 atoms, 196 k-points): 23 s on 4 vCPUs (AMD EPYC).", "Together these used 2.7 vCPU-minutes."]}}